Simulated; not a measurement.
{"formula": "NiPtSbO6", "space_group": "P4_2nm", "property": "electric field gradients and quadrupole couplings", "method": {"name": "r²SCAN+U (U = 2.4 eV on Ni)", "program": "our DFT code", "known_error": "In our tests on 74 crystals, none a known magnet or with a U, 83 quadrupole couplings lay typically 10% from the measured ones, but small ones can be far off, and in four salts with nearly degenerate d orbitals Fe's Mössbauer splittings were mostly 1.6 to 3 times too large."}, "notes": ["The gradients are for atoms at rest. Vzz is the tensor's principal value of largest size. A coupling is the size of eQVzz/h, for the isotope's tabulated quadrupole moment Q (Stone, IAEA, INDC(NDS)-0833, 2021). A site's number counts its element's sites in the structure's order.", "Spin–orbit coupling is left out, which can move the gradients at and beside Pt and Sb. In our tests it moved some heavy elements' by next to nothing, and Bi's in Bi₂Se₃ by over half.", "The gradient at Ni is less sure than the known error says. In our repeats of gradients over 0.3 × 10²¹ V/m² that passed our other checks, our DFT code's and VASP's sizes differed by over a quarter at 17 of 48 sites of Ni and 12 of 44 of Ir, against 4% of all others.", "The gradients are those of the magnetic state, whose order, uneven filling of the orbitals or slight distortion can give a site a gradient or an asymmetry that the structure's symmetry forbids. Where it makes a site's atoms differ, the largest is given. An NQR line leaves out the hyperfine field of that order, which would split it.", "The remaining notes are on the crystal's structure and ground state.", "r²SCAN+U can choose the wrong magnetic order, or give one to a crystal that really has none."], "caution": "Some of these results are doubtful; see the notes after them.", "values": {"sites": {"Ni": {"Vzz_1e21_V_per_m2": 0.12, "asymmetry": 0.97, "isotope": "61Ni", "quadrupole_coupling_size_MHz": 0.465, "highest_NQR_line_MHz": 0.267}, "Pt": {"Vzz_1e21_V_per_m2": null}, "Sb": {"Vzz_1e21_V_per_m2": 5.58, "asymmetry": 0.37, "Vzz_axis": "at right angles to c", "isotope": "121Sb", "quadrupole_coupling_size_MHz": 73.3, "highest_NQR_line_MHz": 21.4}, "O1": {"Vzz_1e21_V_per_m2": -12.4, "asymmetry": 0.72, "isotope": "17O", "quadrupole_coupling_size_MHz": 7.69, "highest_NQR_line_MHz": 2.13}, "O2": {"Vzz_1e21_V_per_m2": 11.2, "asymmetry": 0.87, "isotope": "17O", "quadrupole_coupling_size_MHz": 6.91, "highest_NQR_line_MHz": 1.87}, "O3": {"Vzz_1e21_V_per_m2": 11.5, "asymmetry": 0.82, "isotope": "17O", "quadrupole_coupling_size_MHz": 7.09, "highest_NQR_line_MHz": 1.93}}}, "structure": {"cell": {"a": 4.59, "c": 9.316}, "sites": [["Ni", "2a", 0, 0, 0], ["Pt", "2a", 0, 0, 0.3346], ["Sb", "2a", 0, 0, 0.6686], ["O", "4c", 0.1913, 0.1913, 0.5005], ["O", "4c", 0.1936, 0.1936, 0.1694], ["O", "4c", 0.198, 0.198, 0.8333]], "relaxed_in": "r²SCAN+U (U = 2.4 eV on Ni)", "starting_structure": "a calculated one from the Alexandria database"}, "ground_state": {"method": "r²SCAN+U", "program": "our DFT code", "energy_above_hull_meV_per_atom": 30, "magnetic_order": "ferromagnetic"}, "notes_on_the_results": {"notes": ["In 10²¹ V/m², Vzz comes out as −14.7 (asymmetry 0.20) at Pt. That isn't given as a value, since it's what is left of large parts that cancel, on which our codes have disagreed.", "By Löwdin's projections, Sb's p orbital along the axis of Vzz holds 0.57 electrons, and the two across it 0.58 each on average. These counts move charge from anions to cations, so they compare only between sites with like neighbours, and to about 0.03 electron. In our tests an imbalance of under 0.2 electron followed the gradient poorly.", "At Ni, O1, O2 and O3, a coarser mesh of k-points may change the gradient by up to a quarter, or by 0.04 × 10²¹ V/m² where it is small.", "Where the asymmetry is near 1, Vzz's sign and axis say little.", "The remaining notes are on the crystal's structure and ground state.", "The electrons with a U may settle in several states, and this is the lowest that a search found in this cell.", "The crystal comes out as a metal with its U, which suits insulators: a U favours moments, and an order of charges or orbitals that would open a gap can be missed."]}, "run_times": {"this_property": ["Our DFT code, r²SCAN+U single point with electric field gradients, 2 runs (18 atoms, spin-polarised): 54 s (486 k-points) and 80 s (968 k-points) on 16 vCPUs (AMD EPYC).", "Our DFT code, r²SCAN+U single point (18 atoms, 486 k-points, spin-polarised): 61 s on 16 vCPUs (AMD EPYC).", "Together these used 52 vCPU-minutes."]}}